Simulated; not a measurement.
{"formula": "C12H9ClN4OS", "space_group": "P-1", "property": "effective masses", "method": {"name": "r²SCAN+rVV10 without spin–orbit coupling or phonons, as the bare bands' conductivity masses, averaged over each edge's carriers at 300 K", "program": "The DFT code and BoltzTraP2 26.3.1"}, "notes": ["A carrier's mass is the harmonic mean over directions.", "The distance to the next band is the least at one k-point, among the states within 0.1 eV of the edge.", "A density-of-states mass gives the effective density of states at 300 K, and can lie under the conductivity mass where a band isn't parabolic.", "Values are capped at 50 mₑ. A heavier mass is only rough, and the interpolation's noise can make it far too light.", "Coordinates of k are in the reciprocal axes of the conventional cell.", "The remaining notes are on the crystal's structure and ground state.", "In a crystal of molecules, the gap in r²SCAN+rVV10 was typically 35 to 45% narrower than by G₀W₀ in our tests."], "caution": "Some of these results are doubtful; see the notes after them.", "values": {"electron_mass_mₑ": 3.4, "electron_masses_by_direction_mₑ": {"at 9° from [101]": 1.7, "at 16° from [1−10]": 4.2, "at 18° from [11−1]": 26}, "electron_density_of_states_mass_mₑ": 7.1, "effective_density_of_conduction_states_at_300_K_per_cm3": 4.8e+20, "conduction_bottom_at": "near k = (0.38, −0.17, 0.12)", "distance_to_the_next_conduction_band_eV": 0.09, "hole_mass_mₑ": "over 50", "hole_masses_by_direction_mₑ": {"along [1−10]": 30, "at 10° from [110]": "over 50", "at 6° from the normal to the ab plane": "over 50"}, "hole_density_of_states_mass_mₑ": 18, "effective_density_of_valence_states_at_300_K_per_cm3": 2e+21, "valence_top_at": "near k = (0.25, 0.25, 0.08)", "distance_to_the_next_valence_band_eV": 0.13}, "structure": {"cell": {"a": 7.088, "b": 7.909, "c": 11.04, "alpha": 80.18, "beta": 74.76, "gamma": 85.35}, "sites": [["C", "2i", 0.0221, 0.2556, 0.096], ["C", "2i", 0.0468, 0.6308, 0.8163], ["C", "2i", 0.069, 0.4029, 0.2722], ["C", "2i", 0.0877, 0.7757, 0.9844], ["C", "2i", 0.1256, 0.6479, 0.3705], ["C", "2i", 0.125, 0.112, 0.6342], ["C", "2i", 0.2338, 0.5544, 0.8095], ["C", "2i", 0.2723, 0.6975, 0.9758], ["C", "2i", 0.3467, 0.5883, 0.8871], ["C", "2i", 0.3512, 0.8938, 0.6049], ["C", "2i", 0.3664, 0.0908, 0.7385], ["C", "2i", 0.4482, 0.9485, 0.6846], ["H", "2i", 0.0586, 0.3504, 0.7406], ["H", "2i", 0.0274, 0.8598, 0.0539], ["H", "2i", 0.0934, 0.8606, 0.4571], ["H", "2i", 0.2958, 0.4729, 0.738], ["H", "2i", 0.3579, 0.7249, 0.0379], ["H", "2i", 0.4039, 0.7816, 0.5593], ["H", "2i", 0.4292, 0.1436, 0.8031], ["H", "2i", 0.4198, 0.1178, 0.2981], ["H", "2i", 0.4941, 0.533, 0.8754], ["O", "2i", 0.1667, 0.2919, 0.3203], ["N", "2i", 0.0405, 0.8046, 0.3955], ["N", "2i", 0.0489, 0.5727, 0.292], ["N", "2i", 0.191, 0.974, 0.5778], ["N", "2i", 0.2038, 0.1715, 0.7152], ["S", "2i", 0.3123, 0.567, 0.43], ["Cl", "2i", 0.2521, 0.1528, 0.0789]], "relaxed_in": "r²SCAN+rVV10", "starting_structure": "a measured one from the Crystallography Open Database"}, "ground_state": {"method": "r²SCAN+rVV10", "program": "dft", "energy_above_hull_meV_per_atom": 260, "magnetic_order": "none"}, "notes_on_the_results": {"notes": ["Holes, whose edge lies at a point near k = (0.25, 0.25, 0.08): 30.5 mₑ along [1−10], 140 at 10° from [110] and 1300 at 6° from the normal to the ab plane, with a harmonic mean of 74. Their density-of-states mass, with all bands and valleys, is 18.3 mₑ. At the edge's own wavevector, the next band lies 0.20 eV lower. Among the states within 0.1 eV of the edge, that vertical distance falls to about 0.13 eV.", "HSE06 puts the conduction bottom at zone-boundary point k = (0.5, 0, 0), so the electrons' masses may differ from these."], "on_the_method": {"known_error": "We have no test on crystals of molecules or on bands as narrow as its electrons' and holes', whose masses depend strongly on the functional, and whose real carriers often hop as small polarons."}}, "run_times": {"this_property": ["r²SCAN+rVV10 single point with band energies, 6 runs (56 atoms, 18 k-points): from 11 s (bands at 2 k-points) to 52 s (bands at 320 k-points) on 16 vCPUs, summing to 3.3 min.", "BoltzTraP2, band interpolation and Boltzmann transport (56 atoms, 4 bands, 563 irreducible k-points): 4 s on 4 vCPUs (AMD EPYC).", "Together these used 53 vCPU-minutes."]}}